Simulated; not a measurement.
{"formula": "Rb2TlUTe4", "space_group": "P2/m", "property": "relaxed structure and formation energy", "method": {"name": "r²SCAN+rVV10", "program": "dft", "known_error": "On compounds of Pa to Cm in our tests, with or without rVV10, it missed over 50 measured formation enthalpies by 0.07 to 0.08 eV per atom and 147 volumes by 2.2% on average. Its competing phases and elements may have used any of our builds. Put on one zero, their energies agreed within 0.13 meV per atom in nine of ten, but about one magnetic run in fifty ended in another state."}, "notes": ["A learned potential took the relaxation's first steps, and DFT finished it. No distortion of lower symmetry was looked for, except any that an order of spins or orbitals brings, so the crystal may be unstable against one.", "The values with spin–orbit coupling rest on a further run, with no atom moved and the spins started along c. All the others leave it out. With Pa to Cm we haven't tested the coupling's effect on the formation energy against measurement, and it can differ much between functionals and between programs.", "The hull is built from a list of measured and predicted phases of these elements, in the same method. Most of those were relaxed by a learned potential and then loosely by DFT, which in a few left the potential's cell as it was.", "In our tests the cohesive energies of Th to Cm missed by up to 1 eV per atom.", "Without spin–orbit coupling, which lowers free atoms of Tl, Pb, Bi and Po, the cohesive energy is too high.", "The states at the Fermi level are averaged over about 0.1 eV.", "A label such as Rb1 counts that element's sites, in the structure's order.", "The formation energy is relative to bcc Rb, hcp Tl, α-U and trigonal Te.", "Our list of phases has no other structure of this formula, so none was compared.", "A partly filled 5f shell has several states in r²SCAN, and a calculation can end in one that is up to 0.1 eV per atom above the lowest, with another gap and another ranking of the magnetic orders. In our tests, r²SCAN's volumes for metals with moments on uranium ran from 4% too small to 7% too large.", "The moments on uranium are the spins alone, without the orbital moment, which opposes the spin and is usually as large or larger. The real moments on uranium, and their order, may be quite different, and in many such metals they vanish.", "Uranium has no stable isotope, so this crystal is radioactive.", "DFT can miss strong correlation in the 5f bands of uranium, so the real states at the Fermi level may be quite different.", "r²SCAN+rVV10 can give a metal moments that are too large, or that the real one lacks, and can choose the wrong order."], "caution": "Some of these results are doubtful; see the notes after them.", "structure": {"cell": {"a": 8.177, "b": 4.58, "c": 8.696, "beta": 107.17}, "sites": [["Rb", "1a", 0, 0, 0], ["Rb", "1e", 0.5, 0.5, 0], ["Tl", "1f", 0, 0.5, 0.5], ["U", "1g", 0.5, 0, 0.5], ["Te", "2m", 0.2613, 0, 0.7019], ["Te", "2n", 0.285, 0.5, 0.2992]], "relaxed_in": "r²SCAN+rVV10", "before_relaxation": {"source": "a calculated one from the Alexandria database", "space_group": "P2/m", "cell": {"a": 8.496, "b": 4.64, "c": 8.691, "beta": 106.98}, "sites": [["Rb", "1a", 0, 0, 0], ["Rb", "1e", 0.5, 0.5, 0], ["Tl", "1f", 0, 0.5, 0.5], ["U", "1g", 0.5, 0, 0.5], ["Te", "2m", 0.2763, 0, 0.6997], ["Te", "2n", 0.2951, 0.5, 0.3068]]}}, "values": {"formation_energy_eV_per_atom": -0.942, "energy_above_hull_meV_per_atom": 42, "cohesive_energy_eV_per_atom": 3.45, "band_gap_eV": 0.0, "states_at_fermi_level_per_eV_per_atom": 0.46, "unenhanced_sommerfeld_coefficient_mJ_per_K2_per_mol_of_atoms": 1.08, "density_g_per_cm3": 6.0, "volume_Å3_per_atom": 38.9, "magnetic_order": "antiferromagnetic", "kind_of_order_is_decided_in_this_method": false, "net_moment_μB_per_formula_unit": 0.0, "formation_energy_with_spin_orbit_eV_per_atom": -0.939, "band_gap_with_spin_orbit_eV": 0.0, "states_at_fermi_level_with_spin_orbit_per_eV_per_atom": 0.48, "dimensions_of_bonding": 3, "is_polar": false, "nearest_neighbours_Å": {"U–Te": 2.99, "Tl–Te": 3.27, "Rb–Te": 3.54}, "neighbours": {"Rb1": "6 Te (4 at 3.72 and 2 at 3.81 Å) [RbTe₆ octahedron, angles 76 to 104°]", "Rb2": "6 Te (2 at 3.54 and 4 at 3.58 Å) [RbTe₆ octahedron, angles 76 to 104°]", "Tl": "6 Te (4 at 3.27 and 2 at 3.30 Å) [TlTe₆ octahedron, angles 80 to 100°]", "U": "6 Te (2 at 2.99 and 4 at 3.09 Å) [UTe₆ octahedron, angles 85 to 95°]", "Te1": "1 U at 2.99 Å, 2 Tl at 3.27 Å and 3 Rb (2 at 3.58 and 1 at 3.81 Å)", "Te2": "2 U at 3.09 Å, 1 Tl at 3.30 Å and 3 Rb (1 at 3.54 and 2 at 3.72 Å)"}, "lowest_mixture_of_other_formulas": [{"formula": "Rb2UTe3", "space_group": "C2/m", "share_of_atoms": 0.617, "formation_energy_eV_per_atom": -1.212, "structure_is_from": "the Materials Project"}, {"formula": "Tl5Te3", "space_group": "I4/mcm", "share_of_atoms": 0.2, "formation_energy_eV_per_atom": -0.338, "structure_is_from": "the Materials Project"}, {"formula": "RbU2Te6", "space_group": "Amm2", "share_of_atoms": 0.1, "formation_energy_eV_per_atom": -0.968, "structure_is_by_analogy": true}, {"formula": "Rb2Te3", "space_group": "Pnma", "share_of_atoms": 0.083, "formation_energy_eV_per_atom": -0.872, "structure_is_from": "the Materials Project"}], "energy_above_that_mixture_meV_per_atom": 42}, "notes_on_the_results": {"notes": ["Through its 6 Te, Tl shares edges with 2 Tl and 4 U. Through its 6 Te, U shares edges with 4 Tl and 2 U. That count leaves out Rb.", "The magnetic order is undecided, since the lowest states are too close to rank with confidence."]}, "run_times": {"relaxation_and_ground_state": ["The learned potential PET-OMat, first guess at the structure, which DFT may not use (8 atoms): 11 s on 4 vCPUs (AMD EPYC).", "r²SCAN+rVV10 single point (8 atoms, 32 k-points, spin-polarised): 61 s on 4 vCPUs (AMD EPYC).", "r²SCAN+rVV10 single point, 8 runs (spin-polarised, light settings): from 26 s (8 atoms, 168 k-points) to 99 s (16 atoms, 80 k-points) on 16 vCPUs, summing to 8.3 min.", "r²SCAN+rVV10 relaxation, 6 runs (spin-polarised): from 2.5 min (16 atoms, 144 k-points, 3 steps) to 8.9 min (16 atoms, 32 k-points, 8 steps) on 16 vCPUs, summing to 33 min.", "r²SCAN+rVV10 single point (8 atoms, 144 k-points, light settings): 32 s on 4 vCPUs (Intel Xeon).", "r²SCAN+rVV10 single point, 5 runs (spin-polarised, light settings): from 11 s (16 atoms, 80 k-points) to 72 s (32 atoms, 42 k-points) on 16 vCPUs, summing to 2.8 min.", "r²SCAN+rVV10 single point with band energies (16 atoms, 144 k-points, bands at 122 k-points, spin-polarised): 4.8 min on 16 vCPUs (Intel Xeon).", "r²SCAN+rVV10 single point with density of states (16 atoms, 32 k-points, 256-point k-mesh for the density of states, spin-polarised): 1.8 min on 16 vCPUs (Intel Xeon).", "r²SCAN+rVV10+SOC single point with density of states (16 atoms, 32 k-points, 256-point k-mesh for the density of states): 4.7 min on 16 vCPUs (Intel Xeon).", "Together these used 15 vCPU-hours."]}}